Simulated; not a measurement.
{"formula": "Li2LaInO4", "space_group": "I-42m", "property": "electric field gradients and quadrupole couplings", "method": {"name": "r²SCAN", "program": "dft", "known_error": "In our tests on 74 crystals, 83 quadrupole couplings of various elements lay typically 10% from the measured ones, and within 25% four times in five, though small ones can be far off."}, "notes": ["The gradients are for atoms at rest. Vzz is the tensor's principal value of largest size. A coupling is the size of eQVzz/h, for the isotope's tabulated quadrupole moment Q (Stone, IAEA, INDC(NDS)-0833, 2021).", "Spin–orbit coupling is left out, which can move the gradients at and beside In. In our tests it moved some heavy elements' by next to nothing, and Bi's in Bi₂Se₃ by over half.", "The remaining notes are on the crystal's structure and ground state.", "The gap in r²SCAN is typically 20 to 30% too narrow, by our tests."], "values": {"sites": {"Li": {"Vzz_1e21_V_per_m2": 0.37, "asymmetry": 0.0, "isotope": "7Li", "quadrupole_coupling_size_MHz": 0.354, "highest_NQR_line_MHz": 0.177}, "La": {"Vzz_1e21_V_per_m2": 6.11, "asymmetry": 0.0, "isotope": "139La", "quadrupole_coupling_size_MHz": 30.4, "highest_NQR_line_MHz": 6.52}, "In": {"Vzz_1e21_V_per_m2": 3.17, "asymmetry": 0.0, "Vzz_axis": "along c", "isotope": "115In", "quadrupole_coupling_size_MHz": 59.1, "highest_NQR_line_MHz": 9.85}, "O": {"Vzz_1e21_V_per_m2": 5.32, "asymmetry": 0.06, "isotope": "17O", "quadrupole_coupling_size_MHz": 3.29, "highest_NQR_line_MHz": 0.987}}}, "structure": {"cell": {"a": 5.404, "c": 6.861}, "sites": [["Li", "4d", 0, 0.5, 0.25], ["La", "2a", 0, 0, 0], ["In", "2b", 0, 0, 0.5], ["O", "8i", 0.2254, 0.2254, 0.3335]], "relaxed_in": "r²SCAN", "starting_structure": "a calculated one from the Alexandria database"}, "ground_state": {"method": "r²SCAN", "program": "dft", "energy_above_hull_meV_per_atom": 49, "magnetic_order": "none"}, "notes_on_the_results": {"notes": ["By Löwdin's projections, In's p orbital along the axis of Vzz holds 0.43 electrons, and the two across it 0.43 each on average. These counts move charge from anions to cations, so they compare only between sites with like neighbours, and to about 0.03 electron. In our tests an imbalance of under 0.2 electron followed the gradient poorly."]}, "run_times": {"this_property": ["r²SCAN single point with electric field gradients (8 atoms, 384 k-points): 13 s on 4 vCPUs (Intel Xeon).", "r²SCAN single point (8 atoms, 384 k-points): 15 s on 4 vCPUs (Intel Xeon).", "Together these used 1.9 vCPU-minutes."]}}